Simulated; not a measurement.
{"formula": "YMgCo", "space_group": "Cmcm", "property": "magnetocrystalline anisotropy and orbital moments", "method": {"name": "r²SCAN with spin–orbit coupling, in the projected form, by second variation, summed by tetrahedra", "program": "dft", "known_error": "On 20 ferromagnetic metals in our tests, given their measured structures and orders, it had the measured easy direction for 16 and the anisotropy constant within a factor of two for 10, but another order can reverse its sign. r²SCAN has no unique form for spins that can tilt. On 60 random magnets with small cells, in the DFT code but with smearing, older PAW data and coarser k-meshes, the spin–orbit part in its multicollinear form, which we trust less, differed from the projected form's by a median of 21%, and had the other sign for 6. In the projected form, second variation came within 10% of self-consistent runs for 56 of the 58 of those that had both."}, "notes": ["The anisotropy is for 0 K, and includes the dipolar energy. We haven't tested the orbital moments against measurements.", "The remaining notes are on the crystal's structure and ground state.", "r²SCAN puts the magnetic metals Cr, Fe and Co too low in energy beside many of their compounds, so one that has been made can seem unstable, most of all where that element is among its competing phases.", "r²SCAN can give a metal moments that are too large, or that the real one lacks, and can choose the wrong order."], "values": {"anisotropy_constant_MJ_per_m3": 0.11, "anisotropy_energy_meV_per_magnetic_atom": 0.046, "easy_axis": "[1 0 0]", "hard_axis": "[−0.06 1 0]", "direction_is_clear_of_the_k_point_error": true, "orbital_moments_μB": {"spins along [1 0 0]": {"Co": 0.062}, "spins along c": {"Co": 0.057}}}, "structure": {"cell": {"a": 3.947, "b": 17.55, "c": 3.808}, "sites": [["Y", "4c", 0, 0.0888, 0.25], ["Mg", "4c", 0, 0.2969, 0.25], ["Co", "4c", 0, 0.4671, 0.25]], "relaxed_in": "r²SCAN", "starting_structure": "a calculated one from the Alexandria database"}, "ground_state": {"method": "r²SCAN", "program": "dft", "energy_above_hull_meV_per_atom": 14, "magnetic_order": "antiferromagnetic"}, "notes_on_the_results": {"notes": ["In the calculated order, spins are parallel out to 3.81 Å, and opposed in all of the Co–Co pairs at 3.95 Å and in all at 4.53 Å. The real crystal's pattern can be another.", "Spin–orbit coupling is added to the collinear state by second variation. In r²SCAN the spin moments within atomic spheres are Mg ±0.04, Co ±1.52 μB.", "The easiest direction is [1 0 0]. Spins along c cost 0.046 meV per magnetic atom more, and along [−0.06 1 0], the hardest, 0.148. The barrier between the first two is K = 0.112 MJ/m³, to within about 0.004 from the k-points and how they are summed. The order has less symmetry than the crystal, and this is for the domain whose spins are reversed by the shortest step along [1 −1 0] and kept by that along [110].", "In meV per magnetic atom, the energy along c less that along [1 0 0] is made of +0.076 from spin–orbit coupling in second variation with smearing, +0.000 from removing the smearing and −0.030 from the dipolar fields between the atoms (without a sample's shape). Half the change in each element's spin–orbit energy is Y +0.010, Mg −0.001, Co +0.066. That splits what two elements cause together equally between them, and would add up to the first part if second order were exact.", "Orbital moments are means over a site's atoms, projected on orthogonalised (Löwdin) atomic orbitals, in second variation, and positive where parallel to the atom's spin.", "The dipolar part is summed over the spin density of the run without spin–orbit coupling. It leaves out each atom's field on itself, taking an atom to be all the points that lie nearest to it. With touching spheres as the atoms, it would be −0.034 meV per magnetic atom, in place of −0.030.", "In its projected form, r²SCAN sees the spin density only along the direction that is being tested, so a tilt of the spins away from that direction has no exchange field.", "The finest k-mesh has 1,200 points. The directions' energies are summed on it by tetrahedra, which have no smearing but converge more slowly with the k-mesh. The density, the spin and orbital moments and the elements' shares have a Gaussian smearing of 0.1 eV. The PAW data and the cutoff, of 561 eV, are the defaults of the DFT code."]}, "run_times": {"this_property": ["r²SCAN single point (12 atoms, 150 k-points, spin-polarised): 28 s on 8 vCPUs (Intel Xeon).", "NumPy and SciPy, dipolar sum over the spin density: 6 s on 8 vCPUs (Intel Xeon).", "r²SCAN single point with force-theorem magnetic anisotropy, continued from the converged state (12 atoms, 150 k-points, 1,200-point k-mesh for the non-self-consistent bands, spin-polarised): 5.6 min on 8 vCPUs (Intel Xeon).", "Together these used 50 vCPU-minutes."]}}